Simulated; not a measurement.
{"formula": "K2USe3", "space_group": "C2/m", "property": "band gap", "method": {"name": "HSE06, without phonons or spin–orbit coupling", "program": "dft", "known_error": "We have no test on such magnets, and in our tests on four magnetic dioxides of actinides HSE06 missed the measured gap by 0.3 eV on average."}, "notes": ["HSE06 with spin–orbit coupling isn't set up here for magnets.", "Spin–orbit coupling, which is left out, splits a partly filled f shell, and may change this gap markedly.", "Coordinates of k are in the reciprocal axes of the conventional cell.", "The remaining notes are on the crystal's structure and ground state.", "A partly filled 5f shell has several states in r²SCAN, and a calculation can end in one that is up to 0.1 eV per atom above the lowest, with another gap and another ranking of the magnetic orders.", "The ground state's moments on uranium are the spins alone, without the orbital moments that spin–orbit coupling brings. The real moments on uranium, and their order, may be quite different, or they may vanish.", "r²SCAN puts the filled 5f levels of uranium too high and the empty ones too low, which can close a gap, and then makes its magnetic order unreliable.", "The ground state's two gaps alone don't show whether spin–orbit coupling has inverted the bands.", "r²SCAN+rVV10 can give a metal moments that are too large, or that the real one lacks, and can choose the wrong order."], "caution": "Some of these results are doubtful; see the notes after them.", "values": {"band_gap_eV": 2.18, "gap_type": "direct", "valence_top_at": "Γ", "conduction_bottom_at": "Γ", "least_direct_gap_eV": 2.18, "band_gap_with_spin_orbit_eV": null}, "structure": {"cell": {"a": 7.506, "b": 12.979, "c": 7.936, "beta": 108.52}, "sites": [["K", "2a", 0, 0, 0], ["K", "2d", 0, 0.5, 0.5], ["K", "4g", 0, 0.3455, 0], ["U", "4h", 0, 0.1678, 0.5], ["Se", "4i", 0.2021, 0, 0.7093], ["Se", "8j", 0.2428, 0.1851, 0.2868]], "relaxed_in": "r²SCAN+rVV10", "starting_structure": "a calculated one, made by putting other elements into a structure from the Materials Project or the Crystallography Open Database and relaxing it with the learned potential PET-OMat"}, "ground_state": {"method": "r²SCAN+rVV10", "program": "dft", "energy_above_hull_meV_per_atom": 0, "band_gap_eV": 0.0, "band_gap_with_spin_orbit_eV": 0.12, "magnetic_order": "ferromagnetic", "kind_of_order_is_decided_in_this_method": false}, "notes_on_the_results": {"notes": ["Both edges belong to the majority spin.", "The conduction bands are as low at a point near k = (0.25, 0.25, −0.33), to within 0.01 eV.", "HSE06's state is the lower of two that were found with the d or f orbitals filled differently, by 53 meV per atom.", "The structure was relaxed as a metal's, since r²SCAN+rVV10 leaves it no gap.", "The remaining notes are on the crystal's structure and ground state.", "The magnetic order is undecided, since an order that lay near or below parallel spins in rougher runs has no final run on this structure.", "The ground state's bands, in r²SCAN+rVV10, touch or overlap only slightly, and that functional can close a real gap."]}, "run_times": {"this_property": ["HSE06 single point with band energies, 2 runs (12 atoms, 48 k-points, bands at 8 k-points, spin-polarised): 15 min to 2.2 h each on 32 vCPUs (Intel Xeon).", "PBEsol+U single point, with its SCF unconverged (12 atoms, 8 k-points, spin-polarised): 2.1 min on 4 vCPUs (Intel Xeon).", "PBEsol+U single point, 2 runs (12 atoms, 8 k-points, spin-polarised): 22 s to 3.9 min each on 4 vCPUs (Intel Xeon).", "PBEsol+U search for the lowest filling of the orbitals (12 atoms, 8 k-points, spin-polarised, light settings): 3.8 min on 4 vCPUs (Intel Xeon).", "Together these used 78 vCPU-hours."]}}